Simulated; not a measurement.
{"formula": "BiIn2AlSe6", "space_group": "C2/c", "property": "Bader charges", "method": {"name": "r²SCAN+rVV10, with Bader's analysis of the density", "program": "our DFT code", "known_error": "In our tests on over 100 crystals, our DFT code's and VASP's mean charges of an element differed by 0.01 e in the median, and by about 0.3 e at most, in perchlorates, where our DFT code's match a calculation with all the electrons."}, "notes": ["Sites are numbered by element in the order of the structure's list, and are given only where an element's atoms differ by 0.05 e or more.", "A Bader charge is not an oxidation state: in a salt it's usually smaller, and in an alloy it also counts how the atoms share the space.", "Our own script averages the atoms' charges, and gives any maximum of the density on a bond between two like atoms of a non-metal or metalloid to those atoms.", "The values leave out spin–orbit coupling.", "The remaining notes are on the crystal's structure and ground state.", "Without spin–orbit coupling, the gap in r²SCAN+rVV10 of a compound of Pb, Bi or Po can be far wider than the real one, as it is in PbTe and Bi₂Te₃.", "With spin–orbit coupling a gap in r²SCAN+rVV10 is usually too narrow, so it needn't be nearer the real one than the gap without."], "caution": "The crystal's structure or ground state is in some doubt; see the notes after the results.", "values": {"mean_charges_e": {"Bi": 1.18, "In": 1.17, "Al": 2.2, "Se": -0.95}, "charges_of_unlike_sites_e": {"Se1": -1.06, "Se2": -1.02, "Se3": -0.79}, "mean_basin_volumes_Å3": {"Bi": 25.3, "In": 19.9, "Al": 6.9, "Se": 36.1}}, "structure": {"cell": {"a": 12.941, "b": 13.558, "c": 7.114, "beta": 111.82}, "sites": [["Bi", "4e", 0, 0.0926, 0.25], ["In", "8f", 0.1039, 0.4107, 0.1407], ["Al", "4e", 0, 0.8284, 0.25], ["Se", "8f", 0.1316, 0.0656, 0.6798], ["Se", "8f", 0.1309, 0.2299, 0.0687], ["Se", "8f", 0.1248, 0.4121, 0.5242]], "relaxed_in": "r²SCAN+rVV10", "starting_structure": "a calculated one from the Alexandria database"}, "ground_state": {"method": "r²SCAN+rVV10", "program": "our DFT code", "energy_above_hull_meV_per_atom": 71, "magnetic_order": "none"}, "notes_on_the_results": {"notes": ["The remaining notes are on the crystal's structure and ground state.", "The ground state's band edges weren't searched for again with spin–orbit coupling, so its gap with that may be too wide."]}, "run_times": {"this_property": ["Our DFT code, r²SCAN+rVV10 single point with Bader charges (20 atoms, 75 k-points): 26 s on 16 vCPUs (AMD EPYC)."]}}